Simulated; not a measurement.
{"title": "Selective deposition: binding and first reactions of MoCl₅ [molybdenum pentachloride] on methylated amorphous SiO₂ (a model of SiOCH), with 2.8 Si–CH₃ and 1.4 OH per nm²", "notation": "A star marks what is bound to the surface.", "series": [{"series": "Selective deposition: MoCl₅ [molybdenum pentachloride] on each surface", "what_changes": "the surface"}, {"series": "Selective deposition: each precursor on methylated amorphous SiO₂ (a model of SiOCH), with 2.8 Si–CH₃ and 1.4 OH per nm²", "what_changes": "the precursor"}], "method": {"slab": "The slab was cut from a glass that the learned potential PET-MAD-S 1.6 quenched from the melt, and that r²SCAN+rVV10 relaxed to zero stress. Its lower part is held, and the cut bonds there are capped with H or OH. That potential chose which silanols to condense, and CH₃ then took the place of four of the six OH that were left. One OH lies in the open, and the other is sheltered, on a Si that also bears a CH₃. r²SCAN+rVV10 relaxed that, and found none of a learned potential's annealed forms lower. For this record DFT relaxed all but the 34 held atoms of the slab's 109 (Si₂₉C₄H₂₀O₅₆), in a periodic cell of 12.05 by 12.04 Å at 91° (1.45 nm²) that is 30 Å high.", "dft": "Plane-wave PAW DFT, with a cutoff of 540 eV (around which the plane waves fade out), the Γ point alone, Gaussian smearing of 0.01 eV and a dipole correction. Each gas is one molecule in a box, at the same cutoff. Structures were converged on r²SCAN+rVV10's own forces, to 0.03 eV/Å unless a doubt says otherwise, by our optimiser, in which a learned potential only chooses the next point. Each energy is then a single point with a search for lower electronic states, magnetic ones included. The values in HSE06-D3(BJ), optB88-vdW and rev-vdW-DF2 are such single points on r²SCAN+rVV10's structures, and not those methods' own minima or saddles. ωB97M-V was run only where r²SCAN+rVV10 gives the slab a gap of over 1.2 eV in all the states concerned.", "search_for_poses": "Poses of the whole molecule were proposed by the learned potential PET-MAD-S 1.6.0 and another learned potential, from 208 starts and by brief heating. DFT relaxed 6 of the lowest. The bound state is the lowest that stayed whole, of those and of the reactions' own starts, and a lower one may exist.", "search_for_reactions": "The sorts of reaction were chosen by rule, from the molecule's groups and the face's sites. Each was searched with the potential PET-MAD (PET-MAD-S 1.6, learned from r²SCAN without spin), with D3(BJ) added, from many docked starts at a few sites of each kind and from the lowest poses, by climbing from half-made bonds and by driving them. A second search with a learned potential proposed further paths. DFT followed the likeliest paths of the likeliest sorts, going by their tops and by how firmly their products are held. A product is its own path's, and a lower one may lie at another site. A saddle has a negative curvature in DFT, and was followed down on both sides. No barrier was searched for between the gas, the bound state and a path's own start. A lower path, or another reaction altogether, may exist.", "warnings": "The optimiser's points go through the program's interface for dynamics, which can warn of a trajectory's energy whenever the search jumps to an unrelated structure. A real change of electronic state at a given structure shows against its single point, and is then listed as a doubt.", "states": "All of these are r²SCAN+rVV10's, unless a key names another method. An atom's number is its place in the cell, and a bonded neighbour is any atom within about 1.3 times the sum of the covalent radii, which at a saddle can be a mere contact. Energies count from the surface before the step, with any arriving gas far away. An imaginary wavenumber is from DFT's curvature along a direction that the optimiser's model gave, so its size is a lower limit. Atoms' moments are Hirshfeld's. A slab's gap and edges are those of the whole thin slab at its k-points, surface states and underside included, so they aren't the material's own. Where a molecule has no bound empty level, its LUMO is a state of its box. The dipole is the whole cell's, and is positive where its positive end is on top. Lists of vibrations hold the other atoms still, and so can give a smaller imaginary one. Positions are those of the molecule and the atoms that hold it, with the vacuum along +z."}, "known_errors": ["This method's transition states missed our check against measurements: r²SCAN+rVV10 put 18 of 19, mostly of small molecules on silicon and metals, lower against the gas than experiments do, and was off by 0.38 eV on average (76% of their mean size, or 3.7 decades in a rate at 250 °C), and rev-vdW-DF2 by 0.30 eV (59%). A second check judged r²SCAN+rVV10's mean errors by pass marks that we fixed beforehand. Its measurements are mostly of small molecules, and its desorptions mostly of weakly bound ones, near 200 K. The 55 free-energy barriers to desorption from metals were 22% off, mostly too high, which passes, but is no better than guessing one value for all (rev-vdW-DF2 was 30% off, mostly too low, and misses). Without Au and Ag r²SCAN+rVV10's error is 32%, which would miss. The 31 on bare oxides and graphite were 18% off, which passes (rev-vdW-DF2 was 29% off, and misses). The 20 prefactors of desorption were 1.5 decades off, mostly too high, which only just passes, but is no better than guessing one value for all. The 16 free-energy barriers to a first reaction on metals were 26% off, mostly too low, which misses (rev-vdW-DF2 was 26% off, mostly too low, and misses). The 14 free-energy barriers to a layer's decomposition on metals were 51% off, mostly too high, which misses, and is no better than guessing one value for all (rev-vdW-DF2 was 50% off, and misses). The worst was four times too high, in a perfect layer that left its fragments no free site, and 3 more layers gave no value. The 10 chances that a precursor reacts at a collision were 4.2 decades off, too high in 8, which misses, and is no better than guessing one value for all (rev-vdW-DF2 was 4.0 decades off, too high in 8, and misses). About half of those references are our estimates from the dose that saturates a face, whereas the calculation is for its best site. The 12 chances that H₂ or CH₄ reacts at a collision with a metal were 1.6 decades off, too high in 12, which passes (rev-vdW-DF2 was 1.0 decades off, too high in 10, and passes). The 43 full layers' densities were 27% off, which misses. On metals the outcome was right for 42 of 43 molecules that react on heating, and 18 of 27 that leave whole, which misses. Another 5 of its slowest cases hadn't ended. No rate was checked for a precursor of Mo, Ru or Hf, on a native oxide, or for any precursor on a layer.", "In r²SCAN+rVV10, 39 bound states moved by 0.02 eV on average (1% of the binding), and by 0.2 eV at most. The tops of 34 fastest reactions moved by 0.11 eV (11% of the barrier): four were lower by 0.1 to 0.5 eV, and three were higher, the worst by 0.8 and 1.2 eV. Once a slower reaction's top fell by 0.5 eV, which made it the fastest. Both searches share their potentials and their rules for sites, so they can miss the same path.", "Outside the rates, energies are electronic ones, extrapolated to no smearing, with no zero-point, thermal or entropy terms and no spin–orbit coupling. They hold for this slab and coverage, and the slab's size wasn't varied for this case.", "The face is one ideal slab, without steps, defects or impurities other than any that its description names, and it carries one such molecule in each cell.", "These are calculated steps on ideal slabs, and no forecast of whether or where a film grows, even where the methods agree. A rule that we built on such steps called 22 of 50 published cases of selective deposition rightly (44%), where always saying “no selectivity” gets 25.", "The SiOCH slab may not be in its lowest form. "], "doubts": ["This is one patch of 1.5 nm² of one glass, whose sites differ from each other and from other patches'. It has strained small rings, and hollows about 5 Å deep. Its methyls are all on top, where a real low-k film also has them inside, and often pores."], "binding": {"value": {"quantity": "adsorption energy, which is negative where it binds. With its sign turned it's the barrier to desorption, if none lies in the way of adsorption", "eV": {"r²SCAN+rVV10": -0.8, "HSE06-D3(BJ)": -0.87, "optB88-vdW": -0.86, "rev-vdW-DF2": -0.65}, "agreement": "The slab's 4 methods with dispersion agree on the sign, and span 0.22 eV, or 27% of r²SCAN+rVV10's value."}, "relaxed_poses_above_the_lowest_in_r²SCAN+rVV10_eV": "0.00, 0.01, 0.01, 0.11, 0.11, 0.35. These are the relaxations' own energies, before any search for a lower magnetic state.", "held_by": "1 bond between its Mo and the face's O and 1 hydrogen bond between its Cl and the face's H", "shortest_distances_Å": {"its Mo to the face's O": 2.27, "its Cl to the face's H": 2.47}, "its_most_stretched_bond": "Mo–Cl, by 5%", "states": {"the surface alone": {"bonded_neighbours_Å": {"O106": "H107 0.96, Si71 1.62", "H107": "O106 0.96"}, "bader_charges_e": {"O106": -1.43, "H107": 0.61}, "gap_eV": {"r²SCAN+rVV10": 6.29, "HSE06-D3(BJ)": 7.33}, "band_edges_from_the_vacuum_eV": {"r²SCAN+rVV10": {"highest_filled": -7.73, "lowest_empty": -1.43}, "HSE06-D3(BJ)": {"highest_filled": -8.57, "lowest_empty": -1.24}}, "dipole_e_Å": -0.13}, "the free molecule": {"bonded_neighbours_Å": {"Mo110": "Cl115 2.22, Cl114 2.24, Cl111 2.24, Cl113 2.31, Cl112 2.31"}, "bader_charges_e": {"Mo110": 2.08}, "moments_muB": {"molecule": 1.0, "Mo110": 0.79}, "homo_lumo_gap_eV": {"r²SCAN+rVV10": 0.49, "HSE06-D3(BJ)": 1.66}}, "the bound molecule": {"bonded_neighbours_Å": {"O106": "H107 0.97, Si71 1.67, Mo110 2.27", "H107": "O106 0.97", "Mo110": "Cl112 2.22, Cl113 2.28, Cl111 2.31, Cl115 2.31, Cl114 2.34, O106 2.27"}, "bader_charges_e": {"O106": -1.43, "H107": 0.64, "Mo110": 2.16, "sum over the atoms from the gas": -0.06}, "moments_muB": {"cell": 1.0, "Mo110": 0.8}, "gap_eV": {"r²SCAN+rVV10": 0.57, "HSE06-D3(BJ)": 1.71}, "dipole_e_Å": -0.53}}, "vibrations": {"method": "r²SCAN+rVV10, harmonic, with imaginary wavenumbers written as negative", "moving_atoms": "HCl5MoO", "zero_point_energy_less_the_reactants_eV": 0.03, "wavenumbers_per_cm": [3706, 1036, 691, 412, 391, 389, 371, 348, 300, 293, 263, 196, 170, 158, 136, 133, 108, 73, 64, 61, 58, 29, 26, 16]}, "positions_Å": "Si71 10.29 0.73 14.46; O106 11.28 1.02 15.76; H107 12.05 1.59 15.58; Mo110 11.49 0.53 17.97; Cl111 10.27 2.47 18.24; Cl112 11.83 0.02 20.10; Cl113 12.63 -1.27 17.13; Cl114 13.35 1.91 17.66; Cl115 9.47 -0.55 17.66"}, "reactions": [{"sort": "exchange of its Cl with the face's O–H", "equation": "O–H* + MoCl₅ → O–MoCl₄* + HCl", "reacting_bonds": {"where_the_path's_search_began": "at an OH bonded to one Si, with that group's own hydrogen, from a start that also touches an OH bonded to one Si", "bonds_to_form": ["H107–Cl111", "Mo110–O106"], "bonds_to_break": ["O106–H107"], "pairs_that_the_search_drew_together": ["Mo110–O108"], "bonds_free_to_break_or_stay": ["Mo110–Cl111"]}, "outcome": "One saddle was found on the path.", "values": [{"quantity": "barrier, from the bound molecule to the highest saddle", "eV": {"r²SCAN+rVV10": 0.65, "HSE06-D3(BJ)": 0.65, "optB88-vdW": 0.6, "rev-vdW-DF2": 0.59}, "agreement": "The slab's 4 methods with dispersion span 0.06 eV, or 9% of r²SCAN+rVV10's value."}, {"quantity": "energy of the highest saddle, from the reactants apart", "eV": {"r²SCAN+rVV10": -0.15, "HSE06-D3(BJ)": -0.22, "optB88-vdW": -0.25, "rev-vdW-DF2": -0.06}, "agreement": "The slab's 4 methods with dispersion agree on the sign, and span 0.19 eV, or 127% of r²SCAN+rVV10's value."}, {"quantity": "reaction energy with all the products on the surface, from the reactants apart", "eV": {"r²SCAN+rVV10": -0.62, "HSE06-D3(BJ)": -0.86, "optB88-vdW": -0.79, "rev-vdW-DF2": -0.55}, "agreement": "The slab's 4 methods with dispersion agree on the sign, and span 0.31 eV, or 50% of r²SCAN+rVV10's value."}, {"quantity": "reaction energy with the by-product in the gas, from the reactants apart", "eV": {"r²SCAN+rVV10": -0.33, "HSE06-D3(BJ)": -0.54, "optB88-vdW": -0.42, "rev-vdW-DF2": -0.28}, "agreement": "The slab's 4 methods with dispersion agree on the sign, and span 0.26 eV, or 79% of r²SCAN+rVV10's value."}, {"quantity": "desorption energy of the by-product, which includes the surface's relaxation afterwards, with no barrier searched for", "eV": {"r²SCAN+rVV10": 0.28, "HSE06-D3(BJ)": 0.33, "optB88-vdW": 0.37, "rev-vdW-DF2": 0.27}, "agreement": "The slab's 4 methods with dispersion agree on the sign, and span 0.10 eV, or 36% of r²SCAN+rVV10's value."}], "states": [{"state": "the path's start", "is": "a minimum", "energy_eV": -0.79, "lengths_Å": {"H107–Cl111": 2.49, "Mo110–O106": 2.27, "O106–H107": 0.97, "Mo110–O108": 5.55, "Mo110–Cl111": 2.34}, "bonded_neighbours_Å": {"O106": "H107 0.97, Si71 1.67, Mo110 2.27", "H107": "O106 0.97", "O108": "H109 0.97, Si72 1.64", "Mo110": "Cl112 2.22, Cl114 2.29, Cl115 2.29, Cl113 2.31, Cl111 2.34, O106 2.27", "Cl111": "Mo110 2.34"}, "bader_charges_e": {"O106": -1.43, "H107": 0.64, "O108": -1.46, "Mo110": 2.17, "Cl111": -0.5, "sum over the atoms from the gas": -0.06}, "moments_muB": {"cell": 1.0, "Mo110": 0.79}, "gap_eV": {"r²SCAN+rVV10": 0.55, "HSE06-D3(BJ)": 1.69}, "dipole_e_Å": -0.53}, {"state": "the saddle", "is": "a saddle", "energy_eV": -0.15, "lengths_Å": {"H107–Cl111": 1.47, "Mo110–O106": 1.99, "O106–H107": 1.3, "Mo110–O108": 5.38, "Mo110–Cl111": 2.67}, "angles_deg": {"O106–H107–Cl111": 144, "Mo110–Cl111–H107": 61, "H107–O106–Mo110": 88, "Cl111–Mo110–O106": 67}, "imaginary_wavenumber_per_cm": 706, "bonded_neighbours_Å": {"O106": "Si71 1.65, Mo110 1.99", "H107": "Cl111 1.47", "O108": "H109 0.97, Si72 1.64", "Mo110": "O106 1.99, Cl112 2.23, Cl113 2.25, Cl114 2.30, Cl115 2.32, Cl111 2.67", "Cl111": "H107 1.47, Mo110 2.67"}, "bader_charges_e": {"O106": -1.38, "H107": 0.52, "O108": -1.46, "Mo110": 2.2, "Cl111": -0.49}, "moments_muB": {"cell": 1.0, "Mo110": 0.79}, "gap_eV": {"r²SCAN+rVV10": 0.64, "HSE06-D3(BJ)": 1.83}, "dipole_e_Å": -0.34}, {"state": "the path's end", "is": "a minimum", "energy_eV": -0.62, "lengths_Å": {"H107–Cl111": 1.29, "Mo110–O106": 1.8, "O106–H107": 3.98, "Mo110–O108": 5.22, "Mo110–Cl111": 4.26}, "bonded_neighbours_Å": {"O106": "Si71 1.66, Mo110 1.80", "H107": "Cl111 1.29", "O108": "H109 0.97, Si72 1.64", "Mo110": "O106 1.80, Cl112 2.25, Cl113 2.26, Cl114 2.31, Cl115 2.32", "Cl111": "H107 1.29"}, "bader_charges_e": {"O106": -1.25, "H107": 0.32, "O108": -1.45, "Mo110": 2.22, "Cl111": -0.32}, "moments_muB": {"cell": 1.0, "Mo110": 0.78}, "gap_eV": {"r²SCAN+rVV10": 0.97, "HSE06-D3(BJ)": 2.19}, "dipole_e_Å": -0.73}, {"state": "the surface after the step", "is": "a minimum", "lengths_Å": {"Mo110–O106": 1.8, "Mo110–O108": 5.21}, "bonded_neighbours_Å": {"O106": "Si71 1.67, Mo110 1.80", "O108": "H109 0.97, Si72 1.64", "Mo110": "O106 1.80, Cl112 2.25, Cl113 2.27, Cl114 2.31, Cl115 2.32"}, "bader_charges_e": {"O106": -1.25, "O108": -1.46, "Mo110": 2.22}, "moments_muB": {"cell": 1.0, "Mo110": 0.78}, "gap_eV": {"r²SCAN+rVV10": 0.97, "HSE06-D3(BJ)": 2.19}, "band_edges_from_the_vacuum_eV": {"r²SCAN+rVV10": {"highest_filled": -6.42, "lowest_empty": -5.45}, "HSE06-D3(BJ)": {"highest_filled": -7.33, "lowest_empty": -5.14}}, "dipole_e_Å": -0.6}, {"state": "the leaving gas", "is": "a molecule of HCl", "lengths_Å": {"H107–Cl111": 1.28}, "bonded_neighbours_Å": {"H107": "Cl111 1.28", "Cl111": "H107 1.28"}, "bader_charges_e": {"H107": 0.29, "Cl111": -0.29}, "homo_lumo_gap_eV": {"r²SCAN+rVV10": 7.77, "HSE06-D3(BJ)": 8.29}}], "vibrations_at_its_top": {"method": "r²SCAN+rVV10, harmonic, with imaginary wavenumbers written as negative", "moving_atoms": "HCl5MoO", "zero_point_energy_less_the_reactants_eV": -0.12, "wavenumbers_per_cm": [1430, 833, 766, 604, 427, 399, 383, 336, 321, 248, 195, 183, 167, 163, 142, 111, 101, 79, 61, 57, 38, 19, 9, -689]}, "positions_Å": {"the saddle": "Si71 10.26 0.72 14.45; Si72 8.50 5.76 14.58; O106 11.16 0.95 15.81; H107 12.44 1.21 15.87; O108 9.13 4.25 14.62; H109 9.19 3.89 13.73; Mo110 11.27 0.41 17.73; Cl111 13.62 1.20 16.74; Cl112 12.39 0.09 19.62; Cl113 9.12 -0.17 18.08; Cl114 11.69 -1.73 16.99; Cl115 10.75 2.60 18.31", "the surface after the step": "Si71 10.25 0.70 14.42; Si72 8.50 5.77 14.58; O106 11.15 0.87 15.82; O108 9.15 4.26 14.62; H109 9.20 3.90 13.72; Mo110 11.10 0.44 17.56; Cl112 13.06 0.52 18.68; Cl113 9.11 -0.17 18.46; Cl114 11.48 -1.81 17.21; Cl115 10.66 2.58 18.35"}}], "rates": {"about": "Rates are by transition-state theory, from each named method's energies on r²SCAN+rVV10's structures, with a value for each temperature. The spread is the range of the methods' logarithms. rev-vdW-DF2 and optB88-vdW are close kin, so their agreement shows little. Gases are ideal, with their translation, rigid rotation, symmetry number and spin. Calculated vibrations are r²SCAN+rVV10's harmonic ones, of the whole molecule and of the surface's light atoms that it engages. A small imaginary one counts as real, and any under 50 cm⁻¹ is raised to that. Every site is taken to cover 0.2 nm², to match the calculated one, to ignore its neighbours and to trap each molecule that strikes it while it's empty. Desorption follows from that by detailed balance. “At once” marks a constant over kT/h, about 10¹³ s⁻¹, where this theory fails and no spread is given. A reaction's rate is how fast an unreacted site is converted for good, if that were its only reaction. A product can fall back until its by-product leaves, or until a further step uses it up, which is assumed to take a second. Only the time that a site spends unreacted is counted, so a rate can exceed that step's. The rate includes the wait for a molecule, so it can't exceed the collisions, and methods that all reach that limit may still differ on the barrier. Tunnelling, other conformers and a weakly bound molecule's free gliding are left out, so the spread isn't the whole error. These are single steps on an ideal face, and not rates of growth.", "celsius": [150, 250, 350, 450], "gas_pressure_Pa": 10, "log10_collisions_with_a_site_per_second": [4.2, 4.1, 4.1, 4.1], "the_whole_molecule": {"vibrations": "calculated", "entropy_of_adsorption_J_per_mol_K_at_250_C_and_1_bar": -183, "desorption": {"log10_prefactor_per_second_at_250_C": 17.5, "arrhenius_activation_energy_eV_at_250_C": {"r²SCAN+rVV10": 0.69, "rev-vdW-DF2": 0.54, "optB88-vdW": 0.75, "HSE06-D3(BJ)": 0.76}, "log10_rate_constant_per_second": {"r²SCAN+rVV10": [9.2, 10.8, 11.9, 12.6], "rev-vdW-DF2": [11.1, 12.3, "at once", "at once"], "optB88-vdW": [8.6, 10.3, 11.4, 12.2], "HSE06-D3(BJ)": [8.4, 10.1, 11.3, 12.1], "spread": [2.7, 2.2, null, null]}}, "log10_share_of_sites_taken_if_it_did_not_react": {"r²SCAN+rVV10": [-5.0, -6.7, -7.8, -8.5], "rev-vdW-DF2": [-6.9, -8.2, -9.0, -9.6], "optB88-vdW": [-4.4, -6.1, -7.3, -8.1], "HSE06-D3(BJ)": [-4.2, -6.0, -7.2, -8.0], "spread": [2.7, 2.2, 1.8, 1.6]}}, "reactions": [{"equation": "O–H* + MoCl₅ → O–MoCl₄* + HCl", "vibrations": "calculated", "over_its_transition_state_from_the_bound_molecule": {"log10_prefactor_per_second_at_250_C": 12.4, "arrhenius_activation_energy_eV_at_250_C": {"r²SCAN+rVV10": 0.51, "rev-vdW-DF2": 0.45, "optB88-vdW": 0.46, "HSE06-D3(BJ)": 0.51}, "log10_rate_constant_per_second": {"r²SCAN+rVV10": [6.3, 7.5, 8.3, 8.8], "rev-vdW-DF2": [7.1, 8.1, 8.8, 9.3], "optB88-vdW": [6.9, 7.9, 8.7, 9.2], "HSE06-D3(BJ)": [6.3, 7.5, 8.3, 8.9], "spread": [0.8, 0.6, 0.5, 0.5]}}, "log10_reverse_rate_constant_per_second": {"r²SCAN+rVV10": [6.2, 7.1, 7.7, 8.1], "rev-vdW-DF2": [5.9, 6.9, 7.5, 8.0], "optB88-vdW": [5.3, 6.4, 7.1, 7.7], "HSE06-D3(BJ)": [4.1, 5.4, 6.3, 6.9], "spread": [2.1, 1.7, 1.4, 1.2]}, "desorption_of_its_by_product": {"log10_prefactor_per_second_at_250_C": 14.0, "arrhenius_activation_energy_eV_at_250_C": {"r²SCAN+rVV10": 0.2, "rev-vdW-DF2": 0.19, "optB88-vdW": 0.28, "HSE06-D3(BJ)": 0.24}, "log10_rate_constant_per_second": {"r²SCAN+rVV10": [11.7, 12.1, 12.4, 12.6], "rev-vdW-DF2": [11.8, 12.2, 12.5, 12.7], "optB88-vdW": [10.6, 11.3, 11.7, 12.0], "HSE06-D3(BJ)": [11.1, 11.7, 12.1, 12.3], "spread": [1.2, 0.9, 0.8, 0.7]}}, "log10_chance_that_a_colliding_molecule_reacts_before_it_leaves": {"r²SCAN+rVV10": [-2.9, -3.3, -3.6, -3.8], "rev-vdW-DF2": [-4.0, -4.2, -4.3, -4.4], "optB88-vdW": [-1.7, -2.3, -2.7, -3.0], "HSE06-D3(BJ)": [-2.0, -2.6, -3.0, -3.2], "spread": [2.3, 1.9, 1.6, 1.4]}, "log10_rate_per_site_per_second": {"r²SCAN+rVV10": [1.3, 0.8, 0.5, 0.3], "rev-vdW-DF2": [0.2, 0.0, -0.2, -0.3], "optB88-vdW": [2.5, 1.8, 1.4, 1.0], "HSE06-D3(BJ)": [2.2, 1.5, 1.1, 0.8], "spread": [2.3, 1.8, 1.6, 1.3]}}]}, "run_times": ["placing of the adsorbate's starts, by geometry alone: 3 s on 4 vCPUs (AMD EPYC).", "relaxations with a learned potential, and not DFT, 2 runs (115 atoms): 4 to 33 s each on one shared H100.", "anneals by molecular dynamics, and relaxations with a learned potential, and not DFT, 2 runs (113 to 115 atoms): 46 to 57 s each on one shared H100.", "search for poses with the learned potential PET-MAD-S 1.6.0 and D3 (115 atoms): 1,089 s on 16 vCPUs (AMD EPYC).", "r²SCAN+rVV10 relaxation, with the learned potential PET-MAD choosing the steps, 11 runs (109 to 115 atoms): 37 to 397 s each on 16 vCPUs (AMD EPYC, Intel Xeon).", "r²SCAN+rVV10 single point, with a search for lower electronic states, 9 runs (109 to 115 atoms): 43 to 137 s each on 16 vCPUs (AMD EPYC).", "r²SCAN+rVV10 relaxation of a molecule in the DFT code, with the learned potential PET-MAD choosing the steps, 2 runs (2 to 6 atoms): 13 to 104 s each on 8 vCPUs (AMD EPYC).", "r²SCAN+rVV10 single point of a molecule in the DFT code, with a search for lower electronic states, 2 runs (2 to 6 atoms): 12 to 59 s each on 8 vCPUs (AMD EPYC).", "search for the step's paths with the learned potential PET-MAD and D3(BJ) (115 atoms): 3,327 s on 16 vCPUs (AMD EPYC).", "first guesses at the step's saddles with the learned potential PET-MAD and D3(BJ) (115 atoms): 401 s on 16 vCPUs (AMD EPYC).", "searches for saddles and their ends with a learned potential, and not DFT, 3 runs (115 atoms): 19 to 238 s each on one shared H100.", "turning groups about their bonds, with no energies: 2 s on 4 vCPUs (Intel Xeon).", "checks of the proposed structures with the learned potential PET-MAD and D3(BJ) (115 atoms): 293 s on 8 vCPUs (AMD EPYC).", "r²SCAN+rVV10 search for saddles and their ends in the DFT code, with the learned potential PET-MAD choosing the steps (115 atoms): 3,623 s on 16 vCPUs (AMD EPYC).", "rev-vdW-DF2 single point of a molecule in the DFT code, with a search for lower electronic states, 2 runs (2 to 6 atoms): 9 to 35 s each on 8 vCPUs (AMD EPYC).", "optB88-vdW single point of a molecule in the DFT code, with a search for lower electronic states, 2 runs (2 to 6 atoms): 11 to 36 s each on 8 vCPUs (AMD EPYC).", "HSE06-D3(BJ) single point of a molecule in the DFT code, with a search for lower electronic states (6 atoms): 16 s on one H200.", "HSE06-D3(BJ) single point of a molecule in the DFT code, with a search for lower electronic states (2 atoms): 11 s on 8 vCPUs (AMD EPYC).", "rev-vdW-DF2 single point, with a search for lower electronic states, 2 runs (109 to 115 atoms): 36 to 70 s each on 16 vCPUs (AMD EPYC).", "optB88-vdW single point, with a search for lower electronic states, 2 runs (109 to 115 atoms): 33 to 93 s each on 16 vCPUs (AMD EPYC).", "HSE06-D3(BJ) single point, with a search for lower electronic states, 2 runs (109 to 115 atoms): 15 to 23 s each on one H200.", "rev-vdW-DF2 single points on 4 structures in the DFT code, with a search for lower electronic states (115 atoms): 272 s on 16 vCPUs (AMD EPYC).", "optB88-vdW single points on 4 structures in the DFT code, with a search for lower electronic states (115 atoms): 319 s on 16 vCPUs (AMD EPYC).", "HSE06-D3(BJ) single points on 4 structures in the DFT code, with a search for lower electronic states (115 atoms): 66 s on one H200.", "r²SCAN+rVV10 force constants by finite differences in the DFT code, 6 runs (109 to 115 atoms): 136 to 1,004 s each on 16 vCPUs (AMD EPYC, Intel Xeon).", "r²SCAN+rVV10 force constants by finite differences in the DFT code, 2 runs (2 to 6 atoms): 30 to 446 s each on 8 vCPUs (AMD EPYC)."]}